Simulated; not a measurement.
{"formula": "MgFe4(PO4)4", "space_group": "Pm", "property": "magnetic ground state among collinear orders", "method": {"name": "r²SCAN+U (U = 2.5 eV on Fe)", "program": "dft", "known_error": "On oxides and halides with a U in our tests, it told rightly whether a magnet has a net moment or is an antiferromagnet in 158 of 184, missed measured ordered moments by 0.3 μB on average, and gave an order to 10 of 11 that really have none. Its competing phases and elements may have used any of our builds. Put on one zero, their energies agreed within 0.13 meV per atom in nine of ten, but about one magnetic run in fifty ended in another state."}, "notes": ["The moments are spins alone, and a site's is that within a sphere whose radius is about 0.4 of its atom's shortest bond.", "A label such as Fe1 counts that element's sites, in the structure's order.", "In our tests on oxides, the gap in r²SCAN with a U missed measured ones by 0.5 eV on average, and was about as often too wide as too narrow."], "caution": "Some of these results are doubtful; see the notes after them.", "structure": {"cell": {"a": 4.966, "b": 5.84, "c": 9.921, "beta": 91.69}, "sites": [["Mg", "1a", 0, 0, -0.0009], ["Fe", "1a", 0.0001, 0, 0.6492], ["Fe", "1a", 0.5907, 0, 0.1808], ["Fe", "1b", 0.1364, 0.5, 0.2164], ["Fe", "1b", 0.5219, 0.5, 0.6974], ["P", "1a", 0.1622, 0, 0.3467], ["P", "1a", 0.4713, 0, 0.8352], ["P", "1b", 0.6942, 0.5, 0.0231], ["P", "1b", 0.9515, 0.5, 0.5251], ["O", "1a", 0.2471, 0, 0.492], ["O", "1a", 0.3911, 0, 0.9867], ["O", "1a", 0.7796, 0, 0.8332], ["O", "1a", 0.8613, 0, 0.3213], ["O", "1b", 0.2529, 0.5, 0.5552], ["O", "1b", 0.4054, 0.5, 0.0671], ["O", "1b", 0.7275, 0.5, 0.8726], ["O", "1b", 0.9043, 0.5, 0.372], ["O", "2c", 0.295, 0.2049, 0.2675], ["O", "2c", 0.3405, 0.2088, 0.7655], ["O", "2c", 0.8051, 0.2981, 0.5959], ["O", "2c", 0.8554, 0.2909, 0.0879]], "relaxed_in": "r²SCAN+U (U = 2.5 eV on Fe)", "starting_structure": "a calculated one from the Materials Project"}, "values": {"magnetic_order": "ferrimagnetic", "kind_of_order_is_decided_in_this_method": true, "net_moment_μB_per_formula_unit": 2.0, "magnetisation_T": 0.081, "site_moments_μB": {"Fe1": -3.41, "Fe2": -3.31, "Fe3": 3.99, "Fe4": 3.97, "O4": -0.04, "O5": 0.1, "O6": 0.06, "O7": 0.07, "O8": 0.11, "O9": 0.07, "O10": 0.05, "O11": 0.05, "O12": 0.03}, "list_of_orders": [{"order": "the ground state's order (spins opposed in all of the Fe2–Fe3 pairs at 3.72 Å, all of the Fe1–Fe4 pairs at 3.81 Å, all at 3.93 Å, none of the Fe1–Fe2 pairs at 5.01 Å and none of the Fe3–Fe4 pairs at 5.54 Å)", "energy_meV_per_magnetic_atom": -33}, {"order": "spins opposed in all of the Fe2–Fe3 pairs at 3.72 Å, all of the Fe1–Fe4 pairs at 3.81 Å, all at 3.93 Å, none of the Fe1–Fe2 pairs at 5.01 Å and all of the Fe3–Fe4 pairs at 5.54 Å", "energy_meV_per_magnetic_atom": -31}, {"order": "spins opposed in all of the Fe2–Fe3 pairs at 3.72 Å, all of the Fe1–Fe4 pairs at 3.81 Å, all at 3.93 Å, all of the Fe1–Fe2 pairs at 5.01 Å and none of the Fe3–Fe4 pairs at 5.54 Å", "energy_meV_per_magnetic_atom": -31}, {"order": "parallel spins", "energy_meV_per_magnetic_atom": 0}]}, "ground_state": {"method": "r²SCAN+U", "program": "dft", "energy_above_hull_meV_per_atom": 59}, "notes_on_the_results": {"notes": ["By their coarse meshes of k-points, the list's energies can be several meV off.", "Spins are opposed in all of the Fe2–Fe3 pairs at 3.71 Å and in all of the Fe1–Fe4 pairs at 3.80 Å.", "This is the lowest state found from 37 collinear starts. The list's distances and energies, per Fe, are from rougher runs with fewer k-points, on the structure relaxed from parallel spins. With the two compared states relaxed and with the full k-points, this state lies 33 meV per Fe below parallel spins. The list leaves out further states, from −30 up.", "The electrons with a U may settle in several states, and this is the lowest that a search found in this cell."]}}